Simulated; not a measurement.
{"formula": "CaAl2S4", "space_group": "Fddd", "property": "dielectric response", "method": {"name": "r²SCAN perturbation theory, at 0 K", "program": "dft", "known_error": "In our tests against measurements, in r²SCAN, electronic permittivities of main-group and closed-shell compounds were typically 4% too high (65 crystals), and static ones under 20 were 4% off (85, mostly measured at room temperature)."}, "notes": ["The indices and the reflectance, at normal incidence, hold well below the gap and above the vibrations, and the polarisability is by Clausius and Mossotti's relation. A single permittivity is a mean over directions, and the single index and the reflectance follow from the mean electronic permittivity. The principal indices are listed lowest first, and the birefringence is their spread.", "Tensors have x along a and y in the plane of a and b, and a Born tensor is that of the atom at its site's listed position, with a row for each direction of the field. An element's sites are numbered in the structure's order.", "The listed frequencies are harmonic, at Γ and transverse, with each degenerate set given once. Stability away from Γ wasn't calculated.", "The remaining notes are on the crystal's structure and ground state.", "The gap in r²SCAN is typically 20 to 30% too narrow, by our tests."], "caution": "Some of these results are doubtful; see the notes after them.", "structure": {"origin_choice": 2, "cell": {"a": 12.084, "b": 20.072, "c": 20.233}, "sites": [["Ca", "8a", 0.125, 0.125, 0.125], ["Ca", "8b", 0.125, 0.125, 0.625], ["Ca", "16g", 0.125, 0.125, 0.3731], ["Al", "32h", 0.0841, 0.3038, 0.2499], ["Al", "32h", 0.1228, 0.2615, 0.7505], ["S", "32h", 0.001, 0.0002, 0.9155], ["S", "32h", 0.0011, 0.2503, 0.6661], ["S", "32h", 0.004, 0.3445, 0.4988], ["S", "32h", 0.0146, 0.079, 0.7509]], "relaxed_in": "r²SCAN", "starting_structure": "a calculated one from the Materials Project"}, "values": {"static_permittivity": 9.44, "electronic_permittivity": 4.55, "ionic_permittivity": 4.9, "refractive_index": 2.13, "principal_refractive_indices": [2.073, 2.137, 2.185], "birefringence": 0.113, "reflectance_below_the_gap": 0.131, "electronic_polarisability_Å3_per_formula_unit": 19.8, "static_permittivity_tensor": [[9.33, 0, 0], [0, 10.2, 0], [0, 0, 8.76]], "electronic_permittivity_tensor": [[4.78, 0, 0], [0, 4.57, 0], [0, 0, 4.3]], "born_charges_e": [{"site": "Ca1", "mean": 2.55, "tensor": [[2.3, 0, 0], [0, 2.57, 0], [0, 0, 2.79]]}, {"site": "Ca2", "mean": 2.56, "tensor": [[2.0, 0, 0], [0, 2.82, 0], [0, 0, 2.86]]}, {"site": "Ca3", "mean": 2.56, "tensor": [[2.15, 0.02, 0], [-0.17, 2.7, 0], [0, 0, 2.82]]}, {"site": "Al1", "mean": 2.47, "tensor": [[2.93, 0.4, 0.02], [0.02, 2.67, 0.04], [-0.01, 0.02, 1.81]]}, {"site": "Al2", "mean": 2.57, "tensor": [[3.0, 0, -0.02], [0.28, 2.59, -0.02], [0, -0.01, 2.12]]}, {"site": "S1", "mean": -1.85, "tensor": [[-1.59, 0.14, 0.06], [0.11, -2.07, -0.03], [0.05, -0.01, -1.89]]}, {"site": "S2", "mean": -1.86, "tensor": [[-2.05, 0.26, 0.06], [0.17, -1.62, 0.04], [0.04, 0, -1.92]]}, {"site": "S3", "mean": -1.92, "tensor": [[-1.87, 0.19, 0], [0.15, -2.48, -0.02], [-0.01, -0.01, -1.42]]}, {"site": "S4", "mean": -1.96, "tensor": [[-2.57, 0.16, 0], [0.2, -1.79, 0.01], [0, 0, -1.52]]}], "infrared_active_frequencies_cm-1": [68, 93, 93, 94, 101, 101, 105, 106, 106, 108, 112, 118, 118, 126, 128, 132, 144, 145, 149, 150, 151, 153, 156, 165, 169, 174, 176, 176, 185, 187, 194, 204, 218, 226, 226, 231, 235, 239, 292, 292, 326, 327, 337, 348, 416, 417, 418, 418, 434, 439, 445, 446, 458, 458, 465, 465, 468, 478, 479, 484, 487, 490], "permittivity_that_each_adds": [0.04, 0.01, 0.01, 0.0, 0.0, 0.01, 0.0, 0.0, 0.03, 0.01, 0.0, 0.37, 0.0, 0.13, 0.0, 0.43, 0.49, 0.14, 0.65, 0.01, 0.0, 0.11, 0.0, 0.1, 0.01, 0.01, 0.0, 0.01, 0.01, 0.0, 0.0, 0.43, 0.0, 0.0, 0.0, 0.0, 0.11, 0.35, 0.01, 0.03, 0.0, 0.0, 0.05, 0.02, 0.07, 0.06, 0.25, 0.08, 0.01, 0.01, 0.25, 0.0, 0.41, 0.06, 0.09, 0.0, 0.01, 0.0, 0.01, 0.0, 0.0, 0.0], "other_optical_frequencies_cm-1": [85, 86, 87, 87, 98, 100, 101, 103, 105, 107, 107, 110, 114, 121, 131, 132, 134, 135, 135, 136, 138, 142, 143, 143, 144, 148, 151, 157, 161, 162, 164, 166, 166, 167, 169, 175, 177, 178, 183, 186, 188, 190, 192, 193, 193, 203, 204, 207, 210, 212, 214, 215, 219, 224, 225, 225, 229, 230, 231, 245, 246, 253, 253, 327, 333, 336, 338, 357, 357, 358, 361, 365, 366, 368, 368, 371, 371, 375, 375, 382, 382, 424, 424, 427, 430, 435, 439, 440, 443, 446, 447, 465, 486, 489, 492, 500, 504, 508, 508, 510, 514, 529, 529], "highest_polar_longitudinal_frequency_cm-1": 530}, "ground_state": {"method": "r²SCAN", "program": "dft", "energy_above_hull_meV_per_atom": 0, "magnetic_order": "none"}, "notes_on_the_results": {"notes": ["The k-mesh may be coarse for the vibrations. It wasn't refined further, since a small error in their forces would change the static permittivity by under 4%.", "Of the 4.90 that the ions add to the mean permittivity, 0.65 comes from the vibration at 149 cm⁻¹ (kinetic energy 62% Ca, 25% S and 13% Al), 0.49 from that at 144 cm⁻¹ (68% Ca and 24% S) and 0.43 from that at 204 cm⁻¹ (84% S). The lowest vibration that adds 0.1 or more is at 117 cm⁻¹ (47% Ca, 40% S and 13% Al), and adds 0.37. The polar vibrations' mean frequency, weighted by what each adds and taken over inverse squares, is 174 cm⁻¹. That leaves out those under 106 cm⁻¹, which together add only 0.07.", "The lowest optical vibration's kinetic energy is 67% S and 32% Al, and the highest one's 65% Al and 34% S.", "The structure's symmetry forbids piezoelectricity."]}, "run_times": {"this_property": ["r²SCAN DFPT Γ-point phonons, permittivity and Born charges with their ground state (56 atoms, 2×2×2 k-mesh, further k-points of its own for the field's response): 8 s on one H100 GPU."]}}